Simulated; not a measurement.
{"material": "amorphous AlN", "defect": "holes trapped by the film itself, singly and as a closed-shell pair", "method": "These results are calculated by density functional theory, in the hybrid HSE06 unless a key names another functional. The film is modelled by 6 periodic cells, with no surface, which were chosen from 12 for a low energy and a wide gap. First the learned potential PET-MAD-S 1.6 quenched them from the melt at about 100 K/ps, with springs to keep hot anions from pairing. r²SCAN then aged each by keeping whichever of over 100 local disturbances lowered it, and r²SCAN+rVV10 relaxed it to zero stress. Plain r²SCAN then relaxed its atoms once more. Each site is one cell, with the deepest trap that was found in it at each charge. A pair can lie elsewhere than a single carrier, or switch several bonds, so U needn't be one trap's. Our plane-wave PAW DFT code relaxed each charge at fixed volume and spin, first in r²SCAN (500 eV) from distorted starts and from the neighbouring charges' structures, and then in HSE06 (450 eV) from the best of those, at the k-point (¼, ¼, ¼), with Γ too for the band edges. Spin–orbit coupling and zero-point motion are left out. Charged cells have Kumagai and Oba's correction, and vertical levels that of Gake et al., both in our own code, with the film's dielectric constants from perturbation theory in r²SCAN, at Γ in one to three of its cells.", "known_error": "In our tests, mostly on vacancies, H and main-group guests in oxides and nitrides, a site's thermodynamic level in HSE06 moved by 0.05 eV in VASP at the same structures (root mean square), by 0.2 in a cell four times as large, and by 0.2 with 60% more starts, which moved a mean of six sites by 0.1. Most hardly moved, and a few by 1 eV or more. Those starts moved HSE06's vertical levels by 0.4 eV, and formation energies in both HSE06 and r²SCAN by 0.2, apart from two sites in Si₃N₄. Where we compared them, HSE06's gaps of such cells lay from about 1.5 eV under measured ones (SiO₂ and AlN) to about 1 over (Nb₂O₅), so whether a level near an edge is in a real film's gap isn't settled.", "check_against_measurements": "We found no measured level of an identified defect in an amorphous nitride. In HSE06, eleven vertical levels in amorphous oxides were 0.9 eV from measured absorption, photoemission and detrapping energies (root mean square), which misses our bar of 0.6, though an absorption also has the attraction that these leave out. The error in a change was 1.2 eV, against 2.1 for predicting none. HSE06's thermodynamic levels in two silicate glasses failed against redox potentials in melts: under 80% of pairs were in order, and changes were worse than predicting none. A melt compensates each charge and these cells don't, and the errors follow the defect's charge, by about 1 eV for each unit.", "definitions": "A level is the Fermi level at which two relaxed charges are equal in energy, whatever barrier lies between them. A vertical level keeps the atoms of its first charge, and has no attraction between electron and hole. Each method's edges are its own highest filled and lowest empty levels of the same cell with nothing added. They can be tail states, and they and the film's own traps can lie on the miscoordinated atoms that a fast quench leaves. U is the level at which a charge gains an electron less that at which it loses one. A carrier counts as spread if under about half of it lies in a sphere of 15 atoms' volume. So small a cell can't hold a shallow, hydrogen-like state. A state with no unpaired electron is spin-restricted. Each method has its own state of each charge, which is the lowest that it found, except that one with a spread carrier has to be 0.7 eV lower to count. Charges that weren't tried can be lower, as the film itself can trap further carriers. A bond is any contact within 0.45 Å of the covalent radii's sum that no third atom bridges at over 80°. An atom's spin or share is that in its Voronoi cell.", "charges_tried": ["+2", "+1", "0"], "site": "3 of 6", "the_host_cells_atoms_by_number_of_bonds_in_r2scan": {"Al": {"4": 52, "5": 2}, "N": {"3": 3, "4": 48, "5": 3}}, "structure_before_relaxing_made_from_the_r2scan_host": {"lattice_angstrom": [[10.705, 0.008, -0.05], [0.007, 10.596, -0.036], [-0.052, -0.034, 10.426]], "positions_angstrom": {"Al1": [0.18, 5.6, 6.19], "Al2": [9.74, 8.95, 0.03], "Al3": [0.81, 7.41, 4.49], "Al4": [8.64, 6.79, 5.51], "Al5": [7.85, 10.58, 8.71], "Al6": [9.98, 5.23, 3.28], "Al7": [3.62, 3.82, 0.92], "Al8": [7.0, 4.4, 2.62], "Al9": [1.84, 9.58, 0.05], "Al10": [10.07, 8.92, 7.12], "Al11": [5.59, 8.86, 8.34], "Al12": [6.46, 2.64, 7.84], "Al13": [5.96, 7.33, 3.9], "Al14": [3.19, 8.7, 2.7], "Al15": [0.47, 6.68, 9.17], "Al16": [4.3, 9.15, 5.43], "Al17": [2.91, 1.41, 4.51], "Al18": [7.41, 5.04, 7.98], "Al19": [2.12, 4.31, 3.84], "Al20": [-0.01, 2.29, 3.28], "Al21": [10.33, 1.39, 9.77], "Al22": [5.8, 7.03, 6.64], "Al23": [6.03, 1.78, 0.34], "Al24": [1.86, 9.56, 5.66], "Al25": [9.73, 3.55, 8.34], "Al26": [4.44, 5.4, 8.62], "Al27": [6.27, 4.8, 10.29], "Al28": [8.94, 8.24, 2.96], "Al29": [2.64, 1.92, 9.81], "Al30": [7.32, 9.58, 5.58], "Al31": [3.19, 8.3, 8.06], "Al32": [1.85, 4.06, 8.41], "Al33": [8.57, 0.94, 3.85], "Al34": [0.53, 4.23, 0.77], "Al35": [9.81, 0.95, 6.47], "Al36": [3.13, 6.24, 6.01], "Al37": [1.28, 0.94, 7.89], "Al38": [5.68, 10.45, 3.06], "Al39": [5.76, 1.91, 4.73], "Al40": [8.4, 3.54, 5.39], "Al41": [3.64, 7.24, 0.07], "Al42": [3.62, 3.23, 6.63], "Al43": [4.62, 9.96, 0.2], "Al44": [8.93, 6.2, 0.75], "Al45": [4.25, 5.97, 2.02], "Al46": [0.58, 10.03, 2.76], "Al47": [4.13, 0.78, 7.37], "Al48": [8.62, 3.26, 1.11], "Al49": [0.91, 7.22, 1.64], "Al50": [5.06, 4.71, 4.13], "Al51": [3.23, 1.11, 2.06], "Al52": [6.83, 8.67, 0.51], "Al53": [8.11, 7.39, 8.66], "Al54": [8.48, 0.32, 1.46], "N55": [9.85, 3.17, 10.23], "N56": [0.58, 10.27, 6.71], "N57": [6.72, 3.4, 0.99], "N58": [0.59, 3.99, 2.74], "N59": [9.0, 1.91, 2.27], "N60": [4.45, 5.41, 0.15], "N61": [7.79, 5.81, 9.69], "N62": [6.46, 10.6, 1.27], "N63": [7.19, 8.9, 9.14], "N64": [4.9, 6.19, 5.27], "N65": [6.61, 1.32, 9.07], "N66": [4.46, 1.24, 3.45], "N67": [10.4, 7.02, 3.04], "N68": [0.54, 9.0, 1.15], "N69": [2.75, 3.11, 5.08], "N70": [5.2, 2.13, 6.54], "N71": [2.11, 7.81, 9.44], "N72": [4.82, 8.82, 3.64], "N73": [5.82, 8.92, 6.45], "N74": [8.43, 8.01, 1.15], "N75": [1.66, 8.97, 3.89], "N76": [5.11, 8.23, 0.43], "N77": [7.69, 7.96, 4.39], "N78": [6.9, 0.4, 4.43], "N79": [9.37, 5.09, 5.05], "N80": [5.91, 5.89, 2.78], "N81": [3.18, 10.01, 1.32], "N82": [4.1, 2.0, 0.57], "N83": [2.02, 3.67, 10.25], "N84": [10.42, 1.91, 7.93], "N85": [4.74, 7.16, 8.19], "N86": [9.12, 0.07, 10.19], "N87": [3.3, 0.11, 5.81], "N88": [2.81, 7.11, 1.82], "N89": [0.28, 5.02, 7.99], "N90": [6.64, 3.56, 4.31], "N91": [1.51, 1.14, 3.07], "N92": [8.14, 3.51, 7.27], "N93": [2.87, 8.1, 6.28], "N94": [10.35, 7.49, 5.97], "N95": [7.57, 6.6, 7.03], "N96": [9.39, 10.05, 2.99], "N97": [3.17, 4.89, 7.42], "N98": [8.66, 4.9, 2.04], "N99": [3.66, 4.38, 2.74], "N100": [1.35, 0.59, 9.76], "N101": [5.85, 4.27, 8.54], "N102": [9.58, 2.03, 4.94], "N103": [4.12, 9.98, 8.68], "N104": [2.76, 2.12, 7.95], "N105": [9.89, 8.01, 8.79], "N106": [0.11, 6.04, 0.43], "N107": [8.57, 10.18, 6.89], "N108": [1.65, 5.79, 4.98]}}, "gap_in_hse06_ev": 3.42, "gap_in_r2scan_ev": 2.65, "levels": [{"charges": "+2/+1", "above_valence_edge_in_hse06_ev": -0.06, "below_conduction_edge_in_hse06_ev": 3.48, "above_valence_edge_in_r2scan_ev": -0.88, "notes_on_hse06": ["Here it lies below the valence edge, so charge +2 is at best metastable."]}, {"charges": "+1/0", "above_valence_edge_in_hse06_ev": 0.57, "below_conduction_edge_in_hse06_ev": 2.85, "above_valence_edge_in_r2scan_ev": 0.05}, {"charges": "+2/0", "above_valence_edge_in_hse06_ev": 0.26, "below_conduction_edge_in_hse06_ev": 3.17, "above_valence_edge_in_r2scan_ev": -0.42}], "vertical_levels": [{"from_charge": "+1", "to_charge": "0", "above_valence_edge_in_hse06_ev": 1.56, "below_conduction_edge_in_hse06_ev": 1.86}], "u_by_charge_in_hse06_ev": {"+1": 0.63}, "states_in_hse06": [{"charge": "+2", "unpaired_electrons": 0, "carriers": "bound", "correction_included_in_hse06_ev": 0.72, "new_bonds_between_anions": ["N76–N81 at 1.59 Å"], "trapped_pairs": [{"what": "two holes, in a new bond", "mainly_on": [{"atom": "N76", "bonds": "N at 1.59, Al at 1.97, Al at 1.97, Al at 2.04 Å"}, {"atom": "N81", "bonds": "N at 1.59, Al at 1.96, Al at 1.97, Al at 2.00 Å"}]}], "other_minima": [{"uncorrected_energy_over_this_in_hse06_ev": 0.33, "unpaired_electrons": 0}], "unpaired_electrons_tried_in_either_method": [0], "starts": {"HSE06": 2, "r²SCAN": 11}, "largest_force_ev_per_angstrom": 0.011, "relaxed_positions_of_atoms_that_moved_over_0.15_angstrom": {"Al11": [5.53, 8.9, 8.14], "Al17": [3.05, 1.51, 4.35], "Al23": [6.19, 1.8, 0.59], "Al41": [3.65, 7.37, -0.01], "Al43": [4.8, 10.71, -0.54], "Al47": [4.01, 0.83, 7.13], "Al50": [4.91, 4.54, 4.15], "Al51": [3.4, 0.97, 1.94], "Al52": [6.71, 8.96, 0.63], "N62": [6.7, 10.7, 1.43], "N63": [6.98, 8.9, 9.21], "N65": [6.36, 1.15, 9.22], "N66": [4.59, 1.25, 3.32], "N69": [3.21, 3.28, 4.91], "N76": [4.69, 8.99, 0.42], "N81": [3.49, 9.77, 1.11], "N82": [4.16, 1.84, 0.41], "N87": [3.28, 0.15, 5.6], "N91": [1.66, 1.12, 2.94], "N99": [3.63, 4.34, 2.58], "N103": [4.02, 10.03, 8.33]}}, {"charge": "+1", "unpaired_electrons": 1, "carriers": "bound", "lowest_of_the_charges_tried_at_fermi_levels": "below 0.57 eV", "correction_included_in_hse06_ev": 0.18, "atoms_with_most_spin": [{"atom": "N76", "spin": 0.76, "bonds": "Al at 1.85, Al at 1.87, Al at 1.91 Å"}], "other_minima": [{"uncorrected_energy_over_this_in_hse06_ev": 0.42, "unpaired_electrons": 1}, {"uncorrected_energy_over_this_in_hse06_ev": 0.75, "unpaired_electrons": 1}], "unpaired_electrons_tried_in_either_method": [1], "starts": {"HSE06": 6, "r²SCAN": 8}, "largest_force_ev_per_angstrom": 0.006, "relaxed_positions_of_atoms_that_moved_over_0.15_angstrom": {"Al43": [4.61, 10.15, 0.07], "Al50": [4.91, 4.56, 4.17], "N69": [3.16, 3.28, 4.97]}}, {"charge": "0", "unpaired_electrons": 0, "lowest_of_the_charges_tried_at_fermi_levels": "above 0.57 eV", "unpaired_electrons_tried_in_either_method": [0], "starts": {"HSE06": 2, "r²SCAN": 3}, "largest_force_ev_per_angstrom": 0.022}]}